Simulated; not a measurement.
{"formula": "YIrCuSi2", "space_group": "I-4m2", "property": "optical response and colour of a metal", "method": {"name": "r²SCAN", "program": "dft", "known_error": "In our tests on 21 metals, its reflectance near 633 nm missed the measured one by 4 percentage points in the median, but by 19 to 28 in copper, TiN and AuAl₂, and in an earlier test by 38 in VN."}, "notes": ["The spectrum is that of independent particles, without local fields or spin–orbit coupling. The free electrons' damping isn't calculated, but taken as 0.1 eV. The transitions between bands are smeared by 0.1 eV, and their lifetimes, which would smooth peaks and dips, are left out.", "A reflectance is a flat surface's at normal incidence, and the colour is that of its mirror reflection in daylight. They and ε are means over polarisations. The film is free-standing and has that mean ε, and the sunlight is AM1.5G. The sphere is far smaller than the wavelength, and a value for a range is a mean over photon energy.", "r²SCAN puts the filled d bands of Cu too high, so any transitions from them begin too low, in a true metal by some tenths of an eV.", "The lowest plasmon is taken as the first energy at which ε₁ rises through zero with an ε₂ under 2, or under 5 if that zero is sharp. The strongest peak of energy loss can lie far higher. Over 8 eV ε₁ often grazes zero, so the plasmon can be many eV wide, and another zero could have counted. Its energy hasn't been tested against measurement."], "structure": {"cell": {"a": 4.028, "c": 9.916}, "sites": [["Y", "2a", 0, 0, 0], ["Ir", "2c", 0, 0.5, 0.25], ["Cu", "2d", 0, 0.5, 0.75], ["Si", "4e", 0, 0, 0.3799]], "relaxed_in": "r²SCAN", "starting_structure": "a calculated one from the Alexandria database"}, "values": {"unscreened_plasma_energy_of_free_electrons_eV": 4.61, "least_unscreened_plasma_energy_over_polarisations_eV": 4.08, "polarisation_of_plasmon_and_onset": "along c", "lowest_plasmon_eV": 17.19, "interband_onset_eV": null, "reflectance_percent": {"450 nm": 41, "550 nm": 47, "633 nm": 52, "650 nm": 54}, "permittivity_at_633_nm": {"ε1": -3.3, "ε2": 11}, "interband_ε2": {"0.5 eV": 54, "0.75 eV": 50, "1 eV": 42, "1.25 eV": 27, "1.5 eV": 16, "2 eV": 11, "3 eV": 9.9, "5 eV": 8.0}, "plasmonic_quality_−ε1/ε2_at_633_nm": 0.29, "colour_CIELAB": {"L*": 74, "a*": 2, "b*": 7, "C*": 7}, "sunlight_absorbed_by_an_opaque_piece_percent": 41, "daylight_through_a_10_nm_film_percent": 38, "width_of_hyperbolic_range_eV": 0.0, "absorption_of_a_small_sphere_in_water_um2_per_um3": {"400 to 700 nm": 22, "700 to 1350 nm": 5.8}, "mean_interband_ε2_from_800_to_2500_nm": 37}, "ground_state": {"method": "r²SCAN", "program": "dft", "energy_above_hull_meV_per_atom": 74, "magnetic_order": "none"}, "notes_on_the_results": {"notes": ["The free electrons' plasma energy is 4.61 eV (4.1 across c and 5.5 along c). The plasmon is given for light polarised along c, where the crystal conducts best. That polarisation's ε₁ first rises through zero at 2.63 eV, but with an ε₂ of 6.7 that is too damped to count as a plasmon. The lowest zero that is sharp, or has little loss, is the plasmon at 17.19 eV.", "Up to 8 eV, the mean ε₂ of the transitions between bands has a local peak of 9.2 at 6.6 eV. For light polarised along c, the ε₂ of the transitions between bands is already over 1 at 0.3 eV, the lowest energy that is looked at, so no onset is given. A clear window, in which it stays under 1 just above the plasmon, is looked for only where the plasmon lies under 5 eV.", "At 633 nm, by axis, ε is −1.6 + 11i across c and −6.9 + 11i along c. Depending on the polarisation, it reflects 48% across c and 60% along c, a contrast of 12 points.", "The absorption of a small sphere of it in water has no strong, clear peak between 0.5 and 5 eV, but rises to 52 μm² per μm³ by 5 eV. The sphere's plasmon needs ε₁ near −3.5 and a small ε₂.", "From 2.06 eV to 2.62 eV, ε₁ is negative for one polarisation and positive for another, and that is the widest of several such stretches. But to count as hyperbolic it has to be larger in size than ε₂ in both, and no such range is 0.05 eV wide. Within that stretch it comes nearest at 2.40 eV, where ε is 2.2 + 13i across c and −3.1 + 6.7i along c."]}, "run_times": {"this_property": ["r²SCAN single point with independent-particle optics (5 atoms, 864 k-points, 63 bands, k·p interpolation between the k-points): 50 s on 4 vCPUs (AMD EPYC)."]}}